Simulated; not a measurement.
{"formula": "C18H16CdN14O2", "space_group": "P-1", "property": "refractive index and optical absorption", "method": {"name": "r²SCAN+rVV10 by independent particles, moved to HSE06's gap, without excitons, local fields, phonons or spin–orbit coupling", "program": "dft", "known_error": "In our tests on 54 crystals with direct gaps over 1.2 eV, it missed the refractive index measured below the gap by 3% on average, while Abbe numbers were about a quarter too high, and absorption near the edge was often only half the measured."}, "notes": ["Local fields would lower the index and the absorption most for light polarised perpendicular to its chains.", "Coordinates of k are in the reciprocal axes of the conventional cell.", "The remaining notes are on the crystal's structure and ground state.", "The gap in r²SCAN+rVV10 is typically 20 to 30% too narrow, by our tests."], "values": {"refractive_index_at_long_wavelengths": 1.85, "electronic_permittivity": 3.42, "refractive_index_at_589_nm": 1.91, "refractive_index_at_589_nm_by_polarisation": {"at 37° from a": 1.58, "at 45° from b": 1.92, "another way at 45° from b": 2.18}, "birefringence_at_long_wavelengths": 0.514, "birefringence_at_589_nm": 0.597, "abbe_number": 19, "onset_of_direct_absorption_at_1_per_μm_eV": 4.34, "onset_above_band_gap_eV": 0.05, "onset_of_direct_absorption_at_10_per_μm_eV": 4.34, "direct_absorption_at_589_nm_per_μm": 0, "efficiency_of_an_ideal_solar_cell_0.5_μm_thick_by_direct_absorption_percent": 0.0}, "structure": {"cell": {"a": 7.57, "b": 7.835, "c": 8.785, "alpha": 99.75, "beta": 94.99, "gamma": 108.7}, "sites": [["Cd", "1a", 0, 0, 0], ["C", "2i", 0.1252, 0.3573, 0.2963], ["C", "2i", 0.152, 0.2307, 0.4937], ["C", "2i", 0.2632, 0.7318, 0.5141], ["C", "2i", 0.2864, 0.5732, 0.5499], ["C", "2i", 0.3639, 0.901, 0.6111], ["C", "2i", 0.4095, 0.5831, 0.681], ["C", "2i", 0.397, 0.9081, 0.1597], ["C", "2i", 0.4891, 0.9138, 0.7427], ["C", "2i", 0.5089, 0.7527, 0.7767], ["O", "2i", 0.2019, 0.2476, 0.9003], ["N", "2i", 0.0594, 0.1779, 0.2473], ["N", "2i", 0.0759, 0.0969, 0.3718], ["N", "2i", 0.1722, 0.6951, 0.0025], ["N", "2i", 0.1878, 0.398, 0.4522], ["N", "2i", 0.234, 0.8749, 0.0664], ["N", "2i", 0.2927, 0.6227, 0.0533], ["N", "2i", 0.4364, 0.7525, 0.153], ["H", "2i", 0.1329, 0.4565, 0.2235], ["H", "2i", 0.1719, 0.2142, 0.6129], ["H", "2i", 0.1683, 0.7253, 0.4118], ["H", "2i", 0.2277, 0.3755, 0.9556], ["H", "2i", 0.3251, 0.2445, 0.8747], ["H", "2i", 0.3476, 1.0244, 0.5823], ["H", "2i", 0.4304, 0.4602, 0.7077], ["H", "2i", 0.3964, 0.24, 0.1212]], "relaxed_in": "r²SCAN+rVV10", "starting_structure": "a measured one from the Crystallography Open Database"}, "ground_state": {"method": "r²SCAN+rVV10", "program": "dft", "energy_above_hull_meV_per_atom": 238, "magnetic_order": "none"}, "notes_on_the_results": {"notes": ["Every transition is moved up by 0.74 eV, which makes the least direct gap 4.34 eV, as in HSE06. The band gap in HSE06 is 4.30 eV, and without phonons nothing is absorbed between the two.", "The transition across r²SCAN+rVV10's least direct gap, at a point near k = (0.3, 0.09, 0.41), is allowed: its Kane energy 2|p|²/m is 2.04 eV, as a mean over polarisations.", "Some polarisation reaches 1 per μm at 4.34 eV, and at 4.52 eV all of them do, a spread of 0.18 eV. The first polarisation lies at 54° from b and the last at 42° from a, 87° apart.", "Up to 11 eV, the mean ε₂, smoothed by 0.1 eV, has peaks of 5.6 at 4.6 eV, 2.9 at 6.2 eV, 2.8 at 7.2 eV and 1.3 at 10.1 eV.", "The onsets share the error of HSE06's gap. In our tests on crystals other than halides to which it gave 4 to 6 eV, HSE06 missed 14 measured band gaps by 0.4 eV on average, nearly always too narrow, and 28 edges of absorption by as much, either way."]}, "run_times": {"this_property": ["HSE06 single point with band energies (51 atoms, 12 k-points, bands at 7 k-points): 26 s on 16 vCPUs (AMD EPYC).", "r²SCAN+rVV10 single point with independent-particle optics (51 atoms, 48 k-points, 215 bands, k·p interpolation between the k-points): 48 s on 16 vCPUs (AMD EPYC).", "r²SCAN+rVV10 single point with independent-particle optics (51 atoms, 48 k-points, 1 k-point for the optics, 76 empty bands): 31 s on 16 vCPUs (AMD EPYC).", "Together these used 28 vCPU-minutes."]}}